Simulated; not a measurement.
{"step": "CH2C(O)CHC(CH)O* + O* → CH2C(O)CHC(C)O* + OH*", "face": "Mo(321)", "about": "Part of a network of reactions for the thermal atomic layer deposition of Mo on itself. The slab was cut from the crystal at rev-vdW-DF2's lattice (a = 3.149 Å), and is 8.2 Å thick, with its lowest 45% of atoms held. It has narrow (110) terraces, between close-packed steps. In rev-vdW-DF2's tests of this slab with Cl, CO and an adatom, a finer k-mesh than the energies' moved an energy of adsorption by up to 0.02 eV (0.9%), a wider cell (where the site was the same) by 0.010 eV (0.5%), and more held layers by 0.007 eV (0.4%), where the percentages are of those energies' mean size.", "method": "Plane-wave PAW DFT in our DFT code. rev-vdW-DF2 made the structures and vibrations, from starts that learned potentials proposed, and r²SCAN+rVV10, optB88-vdW and RPBE are single points on those structures. optB88-vdW is close kin to rev-vdW-DF2, so their agreement shows little, and RPBE has no dispersion, so it binds large fragments too weakly. A star marks what is adsorbed. Each fragment is alone in its cell on a clean face, where a film that grows is crowded and rough. Energies are electronic, with no zero-point energy unless they say so. The slab is Mo66, with its lowest 30 atoms held, in a cell of 1.11 nm² by 25 Å, with a dipole correction. Its k-mesh is 2×2 shifted for structures and 3×3 for energies, which are extrapolated from a Gaussian smearing of 0.2 eV. Each energy had a search for lower electronic states. rev-vdW-DF2's also tested for a magnet, and the other methods have spin only where it found one. Wavenumbers are with the slab held still, so by the reduced mass the stretch of a bond to one of its atoms is too low, by up to about half where that atom is much the lighter. Reactants and products are each at their lowest found, and apart, from runs that aren't among those timed here. Atoms count as bonded within 1.22 times the sum of their covalent radii plus 0.1 Å, and hollows of different stacking aren't told apart.", "search": "The learned potential PET-MAD began 18 scans and 40 guesses with the bonds half made, and refined the lowest, which it also tried at 24 other places. Another learned potential climbed from 32 copies of the lowest tops. DFT tried 3 of the lowest paths, and a lower one may exist. Moves between sites and conformers are taken to be faster than the step. One calculator jumped between all these structures, which is the likely cause of any warning on its trajectory's energy.", "known_errors": ["Against 15 barriers of small molecules on Ru, Rh, Ir and NiAl, derived from measurements (three are those of functionals that match molecular beams, one of them RPBE), the mean absolute error was 0.41 eV (46% of the mean size) in rev-vdW-DF2, 0.50 (55%) in r²SCAN+rVV10, 0.35 (39%) in optB88-vdW and 0.16 (18%) in RPBE. On average rev-vdW-DF2 put the 7 from the gas 0.56 eV (77%) too low, the 5 splittings on the surface 0.29 eV (31%) too low and the 3 recombinations 0.28 eV (22%) too high. In rev-vdW-DF2, 29 differences between them of over 0.2 eV (0.87 on average) were 58% off, and 86% had the right sign. So rev-vdW-DF2 missed our pass mark (0.2 eV and 25%, with differences under 50% off and 85% right in sign). RPBE met it. Trends between faces are barely tested. No measured case had a halogen, a precursor or a large ligand, or was on Mo or a silicide.", "A random 162 steps were searched again on PET-MAD alone, about three times as hard and from another seed. In rev-vdW-DF2 its top was over 0.1 eV lower (about 14% of a typical barrier) in 24, and that much higher in 11. Only 10 of the lower ones were converged saddles that lead to the products, and those were at most 0.5 eV lower.", "As a test of the program alone, VASP made r²SCAN+rVV10 single points on the same structures for 1099 steps of smaller fragments without spin. Its barriers differed from our DFT code's by a mean 0.004 eV (0.6% of their mean size), and by at most 0.03."], "outcome": "The top is a saddle that was converged on DFT's forces, with a negative curvature along its mode. DFT relaxations from its two sides gave the structures before and after it. Those could stop at 0.05 eV/Å, so either may be a shelf and no true minimum.", "top_above_the_reactants_eV": {"rev-vdW-DF2": 1.18, "r²SCAN+rVV10": 1.27, "optB88-vdW": 1.2, "RPBE": 1.17, "range": "0.10 eV, 8% of their mean size (0.09 eV without RPBE)"}, "reaction_energy_eV": {"rev-vdW-DF2": 0.16, "r²SCAN+rVV10": 0.16, "optB88-vdW": 0.13, "RPBE": 0.0, "range": "0.16 eV, 142% of their mean size (0.03 eV without RPBE)", "signs": "too near zero to tell"}, "rates": {"about": "By transition-state theory, at kT/h over the highest in free energy of the top and the two sides, with no tunnelling, diffusion or count of equivalent paths. Where two fragments meet, a constant is per site, and is to be multiplied by both coverages. The adsorbate's atoms vibrate harmonically on a rigid slab, with imaginary modes and those under 50 cm⁻¹ raised to that, which understates the entropy of what is loosely bound.", "°C": [200, 300, 400], "forward": {"rev-vdW-DF2_zero_point_change_to_the_top_eV": -0.1, "rev-vdW-DF2_prefactor_over_the_top_at_300_°C_per_s": "8.8e+12", "log10_rate_constant_per_s": {"rev-vdW-DF2": [1.5, 3.5, 5.0], "r²SCAN+rVV10": [0.4, 2.7, 4.2], "optB88-vdW": [1.2, 3.3, 4.8], "RPBE": [1.6, 3.6, 5.0], "range": [1.2, 0.9, 0.8], "range_without_RPBE": [1.1, 0.8, 0.8]}}, "backward": {"rev-vdW-DF2_zero_point_change_to_the_top_eV": -0.13, "rev-vdW-DF2_prefactor_over_the_top_at_300_°C_per_s": "3.6e+12", "log10_rate_constant_per_s": {"rev-vdW-DF2": [3.1, 4.8, 6.0], "r²SCAN+rVV10": [2.1, 3.9, 5.2], "optB88-vdW": [2.6, 4.4, 5.6], "RPBE": [1.5, 3.5, 4.8], "range": [1.6, 1.3, 1.2], "range_without_RPBE": [1.0, 0.9, 0.8]}}}, "in_rev-vdW-DF2": {"apart": {"CH2C(O)CHC(CH)O*": "C to 3 Mo; H to 1 Mo; C to 2 Mo; O to 1 Mo; C to 1 Mo (×3); O to 3 Mo", "O*": "O to 3 Mo", "CH2C(O)CHC(C)O*": "C to 3 Mo (×2); O to 1 Mo; C to 1 Mo (×3); O to 3 Mo", "OH*": "O to 2 Mo"}, "along_the_path": {"before": {"eV_against_the_top_on_the_structures_mesh": -0.88, "parting_C1–H2_Å": 1.16, "forming_H2–O12_Å": 2.36, "bonded": "C to 3 Mo (×2); H to 1 Mo; O to 1 Mo; C to 1 Mo (×2); O to 3 Mo (×2)"}, "top": {"eV_against_the_top_on_the_structures_mesh": 0.0, "parting_C1–H2_Å": 1.5, "forming_H2–O12_Å": 1.27, "bonded": "C to 3 Mo; H to 1 Mo; C to 2 Mo; O to 1 Mo; C to 1 Mo (×3); O to 3 Mo (×2)"}, "after": {"eV_against_the_top_on_the_structures_mesh": -0.98, "parting_C1–H2_Å": 3.77, "forming_H2–O12_Å": 0.97, "bonded": "C to 3 Mo; C to 2 Mo; O to 1 Mo; C to 1 Mo (×3); O to 3 Mo; O to 2 Mo"}}, "at_the_top": {"bonds_to_the_slab_Å": {"C1–Mo(s)": [2.13, 2.13, 2.25], "H2–Mo(s)": [2.01], "C3–Mo(s)": [2.6, 2.66], "O4–Mo(s)": [2.0], "C5–Mo(s)": [2.25], "C7–Mo(s)": [2.69], "C8–Mo(s)": [2.28], "O11–Mo(s)": [2.12, 2.25, 2.39], "O12–Mo(s)": [2.1, 2.11, 2.28]}, "own_bonds_Å": {"C1–C3": 1.44, "C3–O4": 1.36, "C3–C5": 1.46, "C5–C7": 1.44, "C7–C8": 1.43, "C7–O11": 1.38}, "bader_charge_e": -3.17, "bader_charges_e": {"C1": -0.85, "C3": 0.49, "O4": -1.06, "C5": -0.2, "C7": 0.43, "C8": -0.25, "O11": -1.17, "O12": -1.11}, "work_function_eV": {"clean": 4.45, "with_it": 4.38}, "d_band_centre_of_the_bonded_atoms_when_clean_eV": -0.18, "largest_move_of_a_slab_atom_Å": 0.2, "wavenumbers_cm-1": "1498i 157 177 242 270 286 299 330 339 364 409 429 451 477 508 525 560 572 610 663 714 836 840 861 928 999 1088 1195 1224 1249 1361 1410 1422 2986 3030 3070", "structure_Å": "C1 0.00 0.00 0.45; H2 0.44 1.26 1.14; C3 -0.73 -0.99 1.21; O4 -1.98 -0.75 1.69; C5 -0.15 -2.24 1.68; H6 -0.60 -2.66 2.58; C7 1.15 -2.75 1.33; C8 1.68 -3.97 1.86; H9 1.14 -4.34 2.75; H10 2.77 -4.02 1.95; O11 1.98 -2.01 0.51; O12 1.03 2.39 1.14; Mo(s) -1.07 -0.69 -1.41; Mo(s) 1.84 -0.21 -0.60; Mo(s) -0.18 1.78 -0.70; Mo(s) -3.07 -1.43 0.16; Mo(s) -1.09 -3.40 -0.01; Mo(s) 0.98 -5.21 0.09; Mo(s) 0.93 -2.67 -1.53; Mo(s) 3.89 -2.09 -0.68; Mo(s) 0.79 4.16 0.04; Mo(s) 2.80 2.08 0.04"}}, "run_times": ["a search for a fragment's poses with the learned potential PET-MAD (77 atoms): 515 s on 16 vCPUs (AMD EPYC).", "a search for a step's saddles with the learned potential PET-MAD (78 atoms): 1,140 s on 16 vCPUs (AMD EPYC).", "rev-vdW-DF2 search for a saddle and its ends in our DFT code, with the learned potential PET-MAD choosing the steps (78 atoms): 710 s on 16 vCPUs (AMD EPYC).", "rev-vdW-DF2 relaxation of a slab in our DFT code (66 atoms): 29 s on 16 vCPUs (AMD EPYC).", "rev-vdW-DF2 single point on a slab in our DFT code, with a search for lower electronic states, 3 runs (66 to 78 atoms): 16 to 344 s each on 16 vCPUs (AMD EPYC).", "r²SCAN+rVV10 single point on a slab in our DFT code, with a search for lower electronic states, 2 runs (66 to 78 atoms): 117 to 262 s each on 16 vCPUs (AMD EPYC).", "optB88-vdW single point on a slab in our DFT code, with a search for lower electronic states, 2 runs (66 to 78 atoms): 36 to 89 s each on 16 vCPUs (AMD EPYC).", "RPBE single point on a slab in our DFT code, with a search for lower electronic states, 2 runs (66 to 78 atoms): 34 to 128 s each on 16 vCPUs (AMD EPYC, Intel Xeon).", "searches for saddles and their ends with a learned potential, and not DFT (78 atoms): 18 s on one shared H100.", "rev-vdW-DF2 force constants of an adsorbate by finite differences in our DFT code, 2 runs (78 atoms): 539 to 1,257 s each on 16 vCPUs (AMD EPYC, Intel Xeon)."]}